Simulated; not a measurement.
{"formula": "U2(C2O4)F6·2H2O", "space_group": "C2/c", "property": "Bader charges", "method": {"name": "r²SCAN+U (U = 1 eV on uranium), with Bader's analysis of the density", "program": "our DFT code", "known_error": "In our tests on over 100 crystals, our DFT code's and VASP's mean charges of an element differed by 0.01 e in the median, and by about 0.3 e at most, in perchlorates, where our DFT code's match a calculation with all the electrons."}, "notes": ["A Bader charge is not an oxidation state: in a salt it's usually smaller, and in an alloy it also counts how the atoms share the space.", "Our own script averages the atoms' charges, and gives any maximum of the density on a bond between two like atoms of a non-metal or metalloid to those atoms.", "The values leave out spin–orbit coupling.", "The remaining notes are on the crystal's structure and ground state.", "The ground state's moments on uranium are the spins alone, without the orbital moments that spin–orbit coupling brings. The real moments on uranium, and their order, may be quite different, or they may vanish.", "In our tests on UO₂, CeO₂ and CeF₃, the gap in r²SCAN+U was about 1 to 3 eV too narrow (against the measured gaps in Chen and Kaltsoyannis, J. Phys. Chem. C 126, 11426, 2022; Lukens et al., Chemical Science, 2023; and Itoh et al., Journal of Luminescence, 2009).", "With spin–orbit coupling a gap in r²SCAN+U is usually too narrow, so it needn't be nearer the real one than the gap without.", "r²SCAN+U can choose the wrong magnetic order, or give one to a crystal that really has none."], "caution": "The crystal's structure or ground state is in some doubt; see the notes after the results.", "values": {"mean_charges_e": {"U": 2.93, "H": 0.65, "C": 1.76, "O": -1.24, "F": -0.75}, "mean_basin_volumes_Å3": {"U": 15.3, "H": 1.8, "C": 5.2, "O": 16.1, "F": 13.3}}, "structure": {"cell": {"a": 17.409, "b": 6.053, "c": 8.625, "beta": 96.3}, "sites": [["U", "8f", 0.173, 0.1159, 0.1285], ["H", "8f", 0.0862, 0.4492, 0.6907], ["H", "8f", 0.1343, 0.4784, 0.3448], ["C", "8f", 0.0038, 0.114, 0.5401], ["O", "8f", 0.0522, 0.2419, 0.9826], ["O", "8f", 0.0666, 0.152, 0.6233], ["O", "8f", 0.1085, 0.4217, 0.2467], ["F", "8f", 0.1557, 0.0473, 0.39], ["F", "8f", 0.2023, 0.4079, 0.9805], ["F", "8f", 0.2327, 0.205, 0.7092]], "relaxed_in": "r²SCAN+U (U = 1 eV on uranium)", "starting_structure": "a measured one from the Crystallography Open Database"}, "ground_state": {"method": "r²SCAN+U", "program": "our DFT code", "energy_above_hull_meV_per_atom": 4, "magnetic_order": "antiferromagnetic", "kind_of_order_is_decided_in_this_method": false}, "notes_on_the_results": {"notes": ["The remaining notes are on the crystal's structure and ground state.", "The magnetic order is undecided, since the lowest states are too close to rank with confidence.", "The gap depends on the order: in r²SCAN+U and on the same k-points, another state, with a net moment of 1.0 μB per formula unit, has a gap that is 0.14 eV narrower."]}, "run_times": {"this_property": ["Our DFT code, r²SCAN+U single point with Bader charges (40 atoms, 100 k-points, spin-polarised): 2.4 min on 16 vCPUs (AMD EPYC)."]}}